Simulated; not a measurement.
{"film": "amorphous Ge₂As₃Se₅", "guest": "Bi", "method": "Plane-wave PAW DFT in our DFT code, at Γ, in fixed periodic cells with one added atom of the guest. Many starts were proposed by a learned potential, and r²SCAN found every structure here, with a cutoff of 330 eV, coarse grids and a held total spin. Energies are single points at those structures, with a free spin and the program's search for lower electronic states, in r²SCAN, r²SCAN+rVV10 and PBEsol at 570 eV, and in HSE06 and DD-PBE0 at 510 eV. (The cutoffs are smooth, and the program's warnings quote their upper ends, 10% higher.) Another method may prefer another site, spin or path than r²SCAN's. DD-PBE0 is PBE0 with 1/ε∞ of exact exchange, here 0.14. A full shell with a wide gap was tested for a magnetic state only in r²SCAN. There is no spin–orbit coupling, and no thermal or zero-point term. A cell's highest filled and lowest empty Kohn–Sham levels are given where they lie at the guest, shifted for its images, which can put them outside the gap.", "cells": "The film is modelled by 6 periodic cells, with no surface, which were chosen from 10 for a low energy and a wide gap. First a learned NEP potential quenched them from the melt at a median rate of about 0.5 K/ps under 0.3 GPa, and the learned PET-MAD-S 1.6 annealed those. r²SCAN, in an earlier build of our DFT code, then aged each by keeping whichever of over 100 local disturbances lowered it, and r²SCAN+rVV10 relaxed it to zero stress. This record uses 2 of them.", "check_against_measurements": "We found no measured energy of solution or charge level to check these against. In As₂Se₃, cells with Cu, Ag or Au are stablest at −1 at mid-gap, while tracers of all three drift as about +1 in the real glass. In HSE06, +1 lies under 0.1 eV higher (4% of the gap or less). The guest's Bader charge is nearly the same at both, so the glass holds the two further electrons. Ten ions' bonds in silica, two silicate glasses and As₂Se₃ were a mean of 3.7% from those in X-ray absorption, and mostly too long, which missed our mark of 3%. The measured ions have compensating charges nearby, which these lack, and six are in a glass of another composition.", "known_errors": "Cells scatter by a median 0.14 eV, and in 10 trials another seed's first search moved the stablest energy by a mean of 0.15 eV (each about 6% of a typical one), and at worst by 0.65 eV. In cells four times as large, 9 energies at charge +1 moved by a mean of 0.02 eV (about 1%), 16 at +2 by 0.10 eV (2%), and 10 at higher charges by 0.25 eV (5%), and at worst by 0.53 eV. About a tenth of charged sites have a potential that is centred away from the guest, and can be further off. VASP's r²SCAN, at the same structures, differed from 21 energies of solution by a mean of 0.04 eV (1.5%). A search twice as hard found a site over 0.1 eV lower for 16 of 81 charges, and ended that much higher for 3. Real films have rarer and deeper sites, and other defects, than a few small cells do, and their density may differ.", "film_alone": {"atoms_in_a_cell": {"As": 30, "Ge": 20, "Se": 50}, "density_g_per_cm3": 4.48, "r²SCAN_permittivity_at_Γ_as_a_median_of_three_cells": {"static": 9.21, "optical": 6.99}, "gap_at_Γ_eV": {"r²SCAN": 1.32, "r²SCAN+rVV10": 1.31, "PBEsol": 1.06, "HSE06": 1.78, "DD-PBE0": 1.85}, "flaws_summed_over_these_cells": {"As with 4 bonds": 1, "Ge with 3 bonds": 2, "Ge with 2 bonds": 2, "Se with 3 bonds": 3, "Se with 1 bonds": 2}}, "definitions": "An energy of solution is that of moving one atom from its own crystal (rhombohedral Bi, relaxed in each semilocal method on a dense mesh), or from the vacuum, to the lowest site found in a cell. Any electrons go to or from the middle of that method's gap. A real contact sets another Fermi level, and each eV higher adds the charge × 1 eV, so a negative energy needn't mean that the metal dissolves. A charge is the whole cell's, and needn't be the guest's oxidation state. Its images are corrected by Kumagai and Oba's scheme. Charges from −1 to +5 were tried. A learned potential relaxed over 100 starts in a cell, in its voids and its bonds, and at each charge r²SCAN relaxed the lowest few and some others. The guest replaces no atom, so a slow reaction with the film could end lower. A charge has values only if r²SCAN leaves no loose electron, hole or spin in the film in at least half of the cells, though the film's own bonds may take up or give a pair of electrons. A level under 0 or over the gap lies in a band. Two of the film's atoms count as bonded up to 0.33 Å over their covalent radii's sum, unless both are Si, Ge, B or P and they share two or more N, O or C neighbours. A bond is listed as broken or made only if their distance also changes by over 0.5 Å, and a metal's contacts with metals, Si or Ge aren't listed.", "stablest_charge_at_mid-gap": {"r²SCAN": "−1", "r²SCAN+rVV10": "−1", "PBEsol": "−1", "HSE06": "−1", "DD-PBE0": "−1"}, "its_mean_energy_of_solution_eV": {"from_its_crystal": {"r²SCAN": -0.09, "r²SCAN+rVV10": -0.27, "PBEsol": -0.32}, "from_the_free_atom": {"r²SCAN": -2.37, "r²SCAN+rVV10": -2.81, "PBEsol": -3.22, "HSE06": -2.26, "DD-PBE0": -2.37}}, "references'_moments_μB": {"the_free_atom": 3.0}, "mean_charge_levels_over_the_valence_edge_eV": {"r²SCAN": {"+5/+3": -0.8, "+3/+1": -0.08, "+1/−1": 0.49}, "r²SCAN+rVV10": {"+5/+3": -0.8, "+3/+1": -0.09, "+1/−1": 0.49}, "PBEsol": {"+5/+3": -0.7, "+3/+1": -0.14, "+1/−1": 0.37}, "HSE06": {"+5/+3": -0.55, "+3/+1": 0.16, "+1/−1": 0.75}, "DD-PBE0": {"+5/+3": -0.48, "+3/+1": 0.21, "+1/−1": 0.76}}, "methods_agree_on": {"the_stablest_charge": true, "the_sign_from_its_crystal": true, "the_sign_from_the_free_atom": true}, "by_charge": {"−1": {"mean_from_its_crystal_eV": {"r²SCAN": -0.09, "r²SCAN+rVV10": -0.27, "PBEsol": -0.32}, "mean_from_the_free_atom_eV": {"r²SCAN": -2.37, "r²SCAN+rVV10": -2.81, "PBEsol": -3.22, "HSE06": -2.26, "DD-PBE0": -2.37}, "r²SCAN_lowest_sites": {"cell 1": {"from_its_crystal_eV": -0.08, "charge_correction_in_that_eV": 0.09, "film's_bonds_changed": {"broken": {"As–Se": 2, "As–As": 1, "Ge–Se": 2}, "made": {"As–Se": 2, "Ge–Se": 1}}, "neighbours_Å": "Ge 2.75, As 2.77, Se 2.77", "guest's_Bader_charge_e": 0.74, "cell's_moment_μB": 0, "atoms_within_3.6_Å_of_the_guest_xyz": "Ge -1.48 2.20 -0.72; As 0.02 1.19 2.50; Se -2.68 -0.69 -0.20; Se 2.34 -1.51 1.87; Se -0.56 -3.33 0.16; Se 0.32 -0.96 -3.26; As 1.90 2.65 -1.07"}, "cell 2": {"from_its_crystal_eV": -0.11, "charge_correction_in_that_eV": 0.11, "film's_bonds_changed": {"broken": {"As–Se": 6, "Ge–Se": 1, "Se–Se": 1}, "made": {"As–Se": 5}}, "neighbours_Å": "Se 2.69, Se 2.74, Se 2.74, Se 3.25, As 3.25", "guest's_Bader_charge_e": 0.99, "cell's_moment_μB": 0, "atoms_within_3.6_Å_of_the_guest_xyz": "Se 0.48 2.22 -1.44; Se 0.34 1.52 2.25; Se -2.69 0.55 0.06; Se 1.27 -2.04 2.19; As 3.23 0.13 -0.25; As 1.25 -0.93 -3.11"}}}, "0": {"mean_from_its_crystal_eV": {"r²SCAN": 0.26, "r²SCAN+rVV10": 0.06, "PBEsol": 0.04}, "mean_from_the_free_atom_eV": {"r²SCAN": -2.02, "r²SCAN+rVV10": -2.48, "PBEsol": -2.86, "HSE06": -1.88, "DD-PBE0": -1.99}, "r²SCAN_lowest_sites": {"cell 1": {"film's_bonds_changed": {"broken": {"As–Se": 1, "As–As": 1, "Ge–Se": 1}, "made": {"As–Se": 1, "Ge–Se": 1}}, "neighbours_Å": "Se 2.76, As 2.77, As 3.00, Se 3.01", "guest's_Bader_charge_e": 0.81, "cell's_moment_μB": 1.0, "guest's_Hirshfeld_moment_μB": 0.25, "atoms_within_3.6_Å_of_the_guest_xyz": "Se -2.73 0.10 -0.42; As -0.43 1.41 2.34; As 1.00 2.37 -1.55; Se 1.65 -1.58 1.96; Se -1.21 -3.16 -0.01; Se -0.45 -0.93 -3.35"}, "cell 2": {"from_its_crystal_eV": 0.11, "film's_bonds_changed": {"broken": {"As–Se": 6, "Se–Se": 1}, "made": {"As–Se": 5}}, "neighbours_Å": "Se 2.67, Se 2.68, Se 3.21, Se 3.25", "guest's_Bader_charge_e": 0.81, "cell's_moment_μB": 1.0, "guest's_Hirshfeld_moment_μB": 0.44, "highest_filled_level": {"over_the_film's_valence_edge_eV": 0.25, "share_on_the_guest": 0.32}, "atoms_within_3.6_Å_of_the_guest_xyz": "Se 0.50 2.02 -1.67; Se 0.72 1.46 2.14; Se 1.49 -2.20 1.79; Se -3.16 0.57 -0.52; As 3.41 -0.08 -0.58"}}}, "+1": {"mean_from_its_crystal_eV": {"r²SCAN": 0.25, "r²SCAN+rVV10": 0.06, "PBEsol": 0.0}, "mean_from_the_free_atom_eV": {"r²SCAN": -2.03, "r²SCAN+rVV10": -2.48, "PBEsol": -2.9, "HSE06": -1.97, "DD-PBE0": -2.06}, "r²SCAN_lowest_sites": {"cell 1": {"from_its_crystal_eV": 0.26, "charge_correction_in_that_eV": 0.13, "film's_bonds_changed": {"broken": {"As–Se": 1, "As–As": 1, "Ge–Se": 1}, "made": {"As–Se": 1, "Ge–Se": 1}}, "neighbours_Å": "Se 2.76, As 2.81, Se 2.99, As 3.10, Se 3.15", "guest's_Bader_charge_e": 0.95, "cell's_moment_μB": 0, "atoms_within_3.6_Å_of_the_guest_xyz": "Se -2.74 0.17 -0.32; As -0.38 1.46 2.37; Se 1.70 -1.44 1.99; As 1.17 2.58 -1.28; Se -1.13 -2.94 0.13; Se -0.38 -0.84 -3.28"}, "cell 2": {"from_its_crystal_eV": 0.23, "charge_correction_in_that_eV": 0.15, "film's_bonds_changed": {"broken": {"As–Se": 6, "Se–Se": 1}, "made": {"As–Se": 5}}, "neighbours_Å": "Se 2.64, Se 2.71, As 2.85, Se 3.22", "guest's_Bader_charge_e": 0.94, "cell's_moment_μB": 0, "atoms_within_3.6_Å_of_the_guest_xyz": "Se -0.50 2.08 -1.55; Se 0.11 1.42 2.31; As 2.83 -0.03 -0.36; Se 0.56 -2.25 2.23; As 0.62 -1.23 -3.16"}}}, "+3": {"mean_from_its_crystal_eV": {"r²SCAN": 1.72, "r²SCAN+rVV10": 1.54, "PBEsol": 1.34}, "mean_from_the_free_atom_eV": {"r²SCAN": -0.56, "r²SCAN+rVV10": -1.01, "PBEsol": -1.56, "HSE06": -0.5, "DD-PBE0": -0.63}, "r²SCAN_lowest_sites": {"cell 1": {"from_its_crystal_eV": 1.53, "charge_correction_in_that_eV": 1.15, "film's_bonds_changed": {"made": {"As–Se": 1}}, "neighbours_Å": "Se 2.70, Se 2.89, Se 2.93, Se 3.04, Ge 3.15", "guest's_Bader_charge_e": 1.08, "cell's_moment_μB": 0, "atoms_within_3.6_Å_of_the_guest_xyz": "Se 0.82 2.38 0.97; Se -1.60 1.00 -2.19; Se 1.89 0.78 -2.10; Se 2.08 -1.66 1.47; Ge -1.87 0.36 2.51; Se -2.77 -1.98 -0.53"}, "cell 2": {"from_its_crystal_eV": 1.91, "charge_correction_in_that_eV": 0.98, "film's_bonds_changed": {"broken": {"As–Se": 6, "Se–Se": 1}, "made": {"As–Se": 5, "Ge–Se": 1}}, "neighbours_Å": "Se 2.65, Se 2.71, As 2.83, Se 3.27", "guest's_Bader_charge_e": 0.96, "cell's_moment_μB": 0, "atoms_within_3.6_Å_of_the_guest_xyz": "Se -0.44 2.12 -1.53; Se 0.11 1.37 2.33; As 2.81 0.04 -0.38; Se 0.62 -2.31 2.22; As 0.54 -1.11 -3.22"}}}, "+5": {"mean_from_its_crystal_eV": {"r²SCAN": 4.63, "r²SCAN+rVV10": 4.45, "PBEsol": 3.8}, "mean_from_the_free_atom_eV": {"r²SCAN": 2.35, "r²SCAN+rVV10": 1.9, "PBEsol": 0.9, "HSE06": 2.39, "DD-PBE0": 2.18}, "r²SCAN_lowest_sites": {"cell 1": {"from_its_crystal_eV": 4.08, "charge_correction_in_that_eV": 2.61, "film's_bonds_changed": {"made": {"As–Se": 2}}, "neighbours_Å": "Se 2.68, Se 2.88, Se 2.91, Se 3.10, Ge 3.14", "guest's_Bader_charge_e": 1.09, "cell's_moment_μB": 0, "atoms_within_3.6_Å_of_the_guest_xyz": "Se 0.77 2.40 0.92; Se -1.60 0.94 -2.20; Se 1.84 0.75 -2.13; Se 2.20 -1.60 1.49; Ge -1.95 0.41 2.42; Se -2.83 -2.03 -0.55"}, "cell 2": {"from_its_crystal_eV": 5.19, "charge_correction_in_that_eV": 2.88, "film's_bonds_changed": {"broken": {"As–Se": 1, "As–As": 1}, "made": {"As–Se": 3, "Ge–Se": 1}}, "neighbours_Å": "Se 2.75, As 2.82, Se 2.99, As 3.15, Se 3.26", "guest's_Bader_charge_e": 1.01, "cell's_moment_μB": 0, "atoms_within_3.6_Å_of_the_guest_xyz": "Se 2.71 -0.02 0.50; As 0.64 2.74 -0.10; Se -1.31 0.77 2.58; As -0.62 1.05 -2.90; Se -2.93 -1.38 0.37; Ge -1.44 -2.76 -1.40"}}}}, "charges_with_no_value": {"+2": "In r²SCAN a hole lies in the film, or in a new bond between its anions, in most or all of the cells.", "+4": "In r²SCAN a hole lies in the film, or in a new bond between its anions, in most or all of the cells."}, "doubts": ["Some of these results are doubtful; see the notes after them."], "notes_on_the_results": {"doubts": ["No lower charge than the stablest was tried.", "At charge −1 in cell 1, the guest binds to or undoes a flaw of the cell's own (As with 4 bonds, Ge with 2 bonds, Se with 1 bonds), which may hold some of the charge, and may be rarer in a real film.", "At charge −1 in cell 2, the guest binds to or undoes a flaw of the cell's own (Se with 1 bonds, Se with 3 bonds), which may hold some of the charge, and may be rarer in a real film.", "At charge 0 in cell 1, the guest binds to or undoes a flaw of the cell's own (As with 4 bonds, Ge with 2 bonds, Se with 1 bonds), which may hold some of the charge, and may be rarer in a real film.", "At charge 0 in cell 1, the film ends 0.21 eV lower in r²SCAN once the guest is taken out again, and that gain isn't counted.", "At charge 0 in cell 2, the guest binds to or undoes a flaw of the cell's own (Se with 1 bonds, Se with 3 bonds), which may hold some of the charge, and may be rarer in a real film.", "At charge 0 in cell 2, the charge may only just stay at the guest, as it didn't in the search's first look, which can have been at another site.", "At charge +1 in cell 1, the guest binds to or undoes a flaw of the cell's own (As with 4 bonds, Ge with 2 bonds, Se with 1 bonds), which may hold some of the charge, and may be rarer in a real film.", "At charge +1 in cell 1, the film ends 0.21 eV lower in r²SCAN once the guest is taken out again, and that gain isn't counted.", "At charge +1 in cell 2, the guest binds to or undoes a flaw of the cell's own (Se with 1 bonds, Se with 3 bonds), which may hold some of the charge, and may be rarer in a real film.", "At charge +3 in cell 1, the guest binds to or undoes a flaw of the cell's own (Ge with 3 bonds, Se with 1 bonds), which may hold some of the charge, and may be rarer in a real film.", "At charge +3 in cell 2, the guest binds to or undoes a flaw of the cell's own (Ge with 3 bonds, Se with 1 bonds, Se with 3 bonds), which may hold some of the charge, and may be rarer in a real film.", "At charge +5 in cell 1, in r²SCAN, r²SCAN+rVV10, PBEsol, HSE06 and DD-PBE0, a hole lies in the film, or in a new bond between its anions.", "At charge +5 in cell 1, the guest binds to or undoes a flaw of the cell's own (Ge with 2 bonds, Ge with 3 bonds, Se with 1 bonds), which may hold some of the charge, and may be rarer in a real film.", "At charge +5 in cell 2, the guest binds to or undoes a flaw of the cell's own (Se with 1 bonds, Se with 3 bonds), which may hold some of the charge, and may be rarer in a real film.", "At charge +5 in cell 2, the film ends 0.21 eV lower in r²SCAN once the guest is taken out again, and that gain isn't counted."]}, "run_times": ["the guest's starting places, by geometry alone, 2 runs: 9 s each on 4 vCPUs (AMD EPYC 9755).", "relaxations with a learned potential, and not DFT, 28 runs (101 atoms): 2 to 19 s each on one shared H100.", "relaxations at each charge, in r²SCAN at the searches' cutoff, in our DFT code, 2 runs (101 atoms): 306 to 343 s each on one H100.", "single points in r²SCAN, then r²SCAN+rVV10, then PBEsol, with the search for lower states, in our DFT code, 12 runs (100 to 101 atoms): 223 to 1,128 s each on 8 vCPUs (AMD EPYC, AMD EPYC 9755, Intel Xeon).", "single points in HSE06, then DD-PBE0, with the search for lower states, in our DFT code, 2 runs (100 atoms): 1,172 to 3,849 s each on 16 vCPUs (AMD EPYC, Intel Xeon).", "single points in HSE06, then DD-PBE0, with the search for lower states, in our DFT code, 10 runs (101 atoms): 37 to 64 s each on one H100.", "relaxations of the film with the guest taken out, in r²SCAN at the searches' cutoff, in our DFT code, 2 runs (100 atoms): 2,132 to 2,148 s each on 4 vCPUs (AMD EPYC 9755).", "single points in r²SCAN, with the search for lower states, in our DFT code, 2 runs (100 atoms): 557 to 840 s each on 8 vCPUs (AMD EPYC 9755).", "relaxations at each charge, in r²SCAN at the searches' cutoff, in our DFT code (101 atoms): 4,639 s on 4 vCPUs (AMD EPYC 9755).", "the free atom in r²SCAN, in our DFT code (1 atoms): 50 s on 8 vCPUs (AMD EPYC).", "the free atom in r²SCAN+rVV10, in our DFT code (1 atoms): 84 s on 8 vCPUs (AMD EPYC).", "the free atom in PBEsol, in our DFT code (1 atoms): 26 s on 8 vCPUs (AMD EPYC).", "the free atom in HSE06, in our DFT code (1 atoms): 40 s on 8 vCPUs (AMD EPYC).", "the free atom in DD-PBE0, in our DFT code (1 atoms): 40 s on 8 vCPUs (AMD EPYC 9755).", "the guest's own crystal, relaxed in r²SCAN, in our DFT code (2 atoms): 26 s on 8 vCPUs (AMD EPYC).", "the guest's own crystal, relaxed in r²SCAN+rVV10, in our DFT code (2 atoms): 35 s on 8 vCPUs (AMD EPYC).", "the guest's own crystal, relaxed in PBEsol, in our DFT code (2 atoms): 16 s on 8 vCPUs (AMD EPYC)."]}